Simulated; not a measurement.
{"material": "amorphous SiO₂/largely crystalline HfO₂ with an oxide layer of 75% Ca and 25% Mg", "family": "dipole layers between amorphous silica and largely crystalline hafnia", "design": {"dopant": "Ca", "codopant": "Mg", "share": 25}, "added_cations_1e14_per_cm2": {"Ca": 5.44, "Mg": 1.81}, "method": "Learned potentials made this structure. NEP89 quenched the two films, and PET-MAD relaxed them, and then, with every mass set to 25 u, melted the middle of the stack at 5000 K, held it at 3200 K for 4.5 ps, cooled it to 1400 K in 9 ps and then to 100 K, and relaxed it. r²SCAN at 500 eV (PAW, Γ point, dipole correction) then relaxed it for up to 12 steps, towards 0.12 eV/Å. Atoms tagged 0 stayed where the potentials put them, and those tagged 2 moved as one body. The undoped stacks' and crystalline oxides' values were calculated beforehand in the DFT code, with the same PAW files. A threshold shift is the vacuum step of a blank, which is the same stack with a layer of HfO₂, less this stack's.", "check_against_measurements": "This method missed its check: for six elements, differences between mean shifts were 0.32 V off, where 0.25 was allowed and predicting no change gives 0.44. That supports a large change's direction, and not its size. The other quantities are unchecked. No measured shift was compared for Ca.", "limits": "There is no silicon channel, gate metal or fixed charge, and the layer was put at the interface by hand. The potentials have no explicit long-range electrostatics. PET-MAD's energies favour large dipoles more than r²SCAN's do, so it probably exaggerates differences between layers. The slab's free faces can set its gap. The melt's height is fixed by an assumed volume for each oxide, which the added thickness mostly repeats.", "note": "This is one small glass. Its step scatters from glass to glass by 0.6 to 1.2 V, depending on the layer, so only the mean of many is a prediction. A state's shares are as the DFT code divides it among the atoms, and another division would give other shares.", "zero_of_the_shifts": "The blank only adds HfO₂ to HfO₂, which should shift nothing, yet its vacuum step lies 0.26 ± 0.05 V from that of the stack with no layer, for an unknown cause. So the zero of these shifts is unsure by about that much, and those from the blank were mostly more negative than the measured ones.", "threshold_shift_of_all_cells_V": {"mean": -0.756, "standard_error": 0.079, "cells": 127, "mean_from_the_stack_with_no_layer": -0.495}, "r2SCAN": {"vacuum_step_hafnia_less_silica_eV": -0.486, "slab_gap_eV": 3.916, "highest_filled_state_shares": {"O": 0.93, "Si": 0.0, "Hf": 0.06, "Mg": 0.0, "Ca": 0.0}, "lowest_empty_state_shares": {"O": 0.4, "Si": 0.0, "Hf": 0.58, "Mg": 0.0, "Ca": 0.01}, "threshold_shift_V": 0.032, "largest_force_left_eV_per_angstrom": 0.109, "dopants": {"Ca": {"effective_coordination_number": 4.88, "oxygen_bond_angstrom": 2.336, "share_of_its_oxygens_on_Si": 0.61, "share_of_its_oxygens_on_Hf": 0.64}, "Mg": {"effective_coordination_number": 4.06, "oxygen_bond_angstrom": 2.021, "share_of_its_oxygens_on_Si": 0.43, "share_of_its_oxygens_on_Hf": 0.57}}, "Si_O_Si_bridges": 40, "oxygens_on_one_Si": 17, "O_O_bonds": 0}, "structure_from_the_learned_potentials": {"cell_angstrom": [10.5, 10.5, 29.0], "elements": "O O Si Si Si O O O Si O O Si O O Si O Si O Si Si O O O O O Si O Si O O O O Si O Si Si O O Si O O O O Si O O O O O O Si O O Si O O O O O O Si O Si O Si Si O O O Si Si O O O O O O O Hf O O Hf O Hf O Hf Hf O Hf O Hf Hf O O Hf O O O Hf O O O O O O Hf O O Hf O O Hf O O Hf O Hf O Hf O Hf Hf Hf O Hf O Hf O O O Hf O O O O O O O O O Hf O O Hf O O Mg O O O Mg O Ca Ca Ca Ca Ca O O Ca", "tags": "1110001110011001101110100001111000000010001001111010111100111110101110002211112111212211122112112221222112211121111121111221221112121211221111121111111111111111", "positions_angstrom": [[2.329, 9.14, 9.57], [7.5, 2.641, 12.034], [1.942, 7.946, 10.627], [5.177, 0.056, 7.053], [10.236, 8.836, 7.439], [8.065, 0.122, 8.752], [10.018, 8.478, 15.577], [8.217, 10.465, 15.579], [8.14, 1.106, 12.274], [1.141, 4.42, 7.832], [4.697, 5.555, 5.872], [9.172, 9.533, 16.477], [4.867, 2.458, 12.756], [2.021, 5.082, 5.468], [1.091, 3.98, 6.266], [6.647, 6.884, 11.49], [0.812, 4.745, 16.041], [6.965, 6.523, 7.016], [8.982, 9.93, 9.906], [4.751, 4.882, 9.629], [1.533, 6.553, 9.768], [5.476, 10.496, 8.616], [8.269, 6.628, 9.465], [4.266, 1.364, 6.654], [8.49, 2.088, 7.023], [3.159, 6.142, 5.998], [2.283, 10.496, 5.682], [5.154, 0.008, 10.158], [0.636, 3.152, 15.764], [1.274, 0.935, 10.728], [4.735, 6.386, 10.162], [9.384, 10.019, 6.643], [2.674, 8.983, 6.196], [4.204, 9.258, 6.773], [2.622, 1.268, 6.666], [8.585, 3.684, 6.679], [8.774, 4.814, 7.86], [2.877, 6.382, 7.585], [2.239, 0.261, 9.673], [6.706, 0.15, 6.446], [2.934, 7.616, 5.314], [1.292, 8.655, 7.027], [8.316, 8.773, 10.79], [8.154, 0.487, 7.174], [1.854, 2.555, 6.088], [9.157, 0.59, 11.089], [3.155, 4.469, 9.452], [3.095, 2.039, 15.446], [6.096, 1.187, 10.712], [9.471, 7.399, 7.246], [1.502, 2.024, 14.947], [7.084, 4.106, 6.088], [5.331, 9.055, 10.802], [5.945, 2.556, 11.56], [7.155, 10.499, 12.856], [10.21, 5.69, 15.24], [10.009, 3.853, 5.833], [5.543, 4.683, 8.236], [2.159, 8.314, 14.676], [0.86, 8.425, 11.718], [8.179, 7.161, 11.001], [2.487, 5.375, 19.685], [8.155, 1.458, 14.929], [2.164, 1.002, 8.226], [5.017, 7.527, 11.369], [2.068, 5.464, 8.648], [8.025, 8.587, 17.147], [3.7, 0.706, 10.309], [7.249, 7.319, 14.949], [8.352, 6.4, 7.878], [6.032, 5.204, 6.762], [10.206, 9.215, 9.019], [9.397, 3.352, 22.041], [1.891, 10.213, 21.423], [9.546, 1.292, 20.021], [7.28, 9.886, 19.463], [9.084, 6.591, 18.241], [5.341, 4.516, 15.489], [3.334, 8.613, 21.871], [7.861, 4.984, 16.665], [5.123, 7.614, 13.075], [1.563, 9.223, 16.277], [9.976, 8.697, 23.686], [5.898, 3.746, 20.298], [1.922, 1.618, 23.348], [3.103, 1.576, 21.685], [4.601, 1.11, 14.404], [4.992, 5.622, 20.885], [7.834, 7.973, 19.157], [4.151, 3.395, 21.837], [8.708, 1.434, 21.837], [0.413, 10.402, 19.769], [3.141, 8.051, 19.91], [6.832, 4.769, 22.582], [5.933, 0.031, 20.851], [0.652, 5.103, 17.646], [9.788, 7.047, 21.8], [7.234, 7.76, 23.612], [5.959, 6.633, 22.661], [4.59, 1.31, 19.799], [9.902, 10.188, 21.546], [1.526, 3.569, 21.548], [2.003, 8.664, 23.501], [7.654, 4.727, 20.13], [3.954, 6.598, 17.19], [0.648, 6.939, 23.261], [1.745, 6.828, 21.562], [1.917, 1.597, 19.711], [4.338, 6.579, 19.186], [5.209, 1.844, 16.944], [1.914, 5.044, 23.57], [3.582, 1.47, 18.019], [2.935, 10.235, 17.364], [0.968, 0.489, 15.229], [8.83, 4.487, 18.503], [8.481, 2.414, 16.18], [8.741, 5.256, 21.802], [10.11, 8.528, 19.688], [6.596, 3.264, 16.488], [3.329, 0.243, 13.167], [0.832, 6.856, 19.33], [3.045, 5.189, 21.862], [0.534, 3.401, 23.242], [4.956, 4.492, 18.561], [8.404, 8.556, 22.208], [9.918, 1.436, 23.529], [3.782, 4.699, 16.71], [10.246, 5.107, 20.041], [6.613, 1.966, 14.72], [7.401, 10.35, 22.205], [1.225, 3.619, 19.315], [9.938, 5.227, 23.582], [1.316, 7.839, 17.713], [5.418, 8.404, 21.424], [7.544, 7.132, 21.021], [10.064, 2.976, 18.441], [3.964, 6.78, 22.923], [4.329, 0.037, 22.109], [7.172, 3.097, 18.444], [6.063, 7.415, 18.562], [8.725, 6.716, 16.17], [6.834, 1.994, 21.049], [2.676, 3.274, 17.843], [0.71, 10.286, 23.135], [2.274, 5.122, 15.481], [9.037, 6.572, 12.216], [3.573, 8.806, 13.463], [3.275, 7.729, 11.58], [1.401, 2.316, 13.375], [5.418, 3.846, 10.707], [6.574, 8.915, 13.733], [10.113, 10.273, 17.581], [8.343, 1.252, 18.226], [2.776, 2.353, 11.728], [5.504, 8.162, 16.471], [0.432, 7.057, 13.454], [0.775, 0.134, 12.771], [5.149, 9.727, 14.892], [9.108, 1.449, 13.598], [6.569, 5.768, 13.496]]}, "structure_after_r2SCAN": {"cell_angstrom": [10.5, 10.5, 29.0], "elements": "O O Si Si Si O O O Si O O Si O O Si O Si O Si Si O O O O O Si O Si O O O O Si O Si Si O O Si O O O O Si O O O O O O Si O O Si O O O O O O Si O Si O Si Si O O O Si Si O O O O O O O Hf O O Hf O Hf O Hf Hf O Hf O Hf Hf O O Hf O O O Hf O O O O O O Hf O O Hf O O Hf O O Hf O Hf O Hf O Hf Hf Hf O Hf O Hf O O O Hf O O O O O O O O O Hf O O Hf O O Mg O O O Mg O Ca Ca Ca Ca Ca O O Ca", "tags": "1110001110011001101110100001111000000010001001111010111100111110101110002211112111212211122112112221222112211121111121111221221112121211221111121111111111111111", "positions_angstrom": [[2.312, 9.13, 9.49], [7.481, 2.665, 11.989], [1.896, 7.957, 10.554], [5.177, 0.056, 7.053], [10.236, 8.836, 7.439], [8.065, 0.122, 8.752], [9.904, 8.521, 15.362], [8.16, 10.648, 15.633], [8.118, 1.14, 12.245], [1.141, 4.42, 7.832], [4.697, 5.555, 5.872], [9.096, 9.543, 16.323], [4.829, 2.487, 12.713], [2.021, 5.082, 5.468], [1.091, 3.98, 6.266], [6.657, 7.034, 11.592], [0.664, 4.74, 15.861], [6.965, 6.523, 7.016], [8.991, 9.945, 9.903], [4.772, 4.927, 9.625], [1.476, 6.55, 9.73], [5.476, 10.496, 8.616], [8.163, 6.646, 9.449], [4.266, 1.364, 6.654], [8.49, 2.088, 7.023], [3.159, 6.142, 5.998], [2.283, 10.496, 5.682], [5.129, 0.045, 10.152], [0.508, 3.144, 15.634], [1.228, 0.893, 10.686], [4.832, 6.446, 10.107], [9.384, 10.019, 6.643], [2.674, 8.983, 6.196], [4.204, 9.258, 6.773], [2.622, 1.268, 6.666], [8.585, 3.684, 6.679], [8.774, 4.814, 7.86], [2.877, 6.382, 7.585], [2.215, 0.239, 9.65], [6.706, 0.15, 6.446], [2.934, 7.616, 5.314], [1.292, 8.655, 7.027], [8.326, 8.794, 10.78], [8.154, 0.487, 7.174], [1.854, 2.555, 6.088], [9.148, 0.62, 11.072], [3.175, 4.522, 9.473], [2.976, 2.097, 15.323], [6.044, 1.265, 10.652], [9.471, 7.399, 7.246], [1.393, 2.031, 14.821], [7.084, 4.106, 6.088], [5.302, 9.125, 10.875], [5.923, 2.604, 11.538], [7.136, 10.519, 12.792], [10.034, 5.659, 15.09], [10.009, 3.853, 5.833], [5.543, 4.683, 8.236], [2.081, 8.336, 14.548], [0.842, 8.458, 11.653], [8.177, 7.181, 10.987], [2.41, 5.369, 19.46], [8.099, 1.596, 14.884], [2.164, 1.002, 8.226], [4.974, 7.558, 11.342], [2.068, 5.464, 8.648], [7.942, 8.582, 16.949], [3.662, 0.696, 10.293], [7.1, 7.3, 14.769], [8.352, 6.4, 7.878], [6.032, 5.204, 6.762], [10.206, 9.215, 9.019], [9.351, 3.332, 21.83], [1.845, 10.192, 21.211], [9.475, 1.244, 19.8], [7.186, 9.868, 19.242], [9.013, 6.577, 18.049], [5.147, 4.492, 15.284], [3.288, 8.593, 21.659], [7.617, 5.068, 16.553], [4.945, 7.544, 13.044], [1.456, 9.225, 16.14], [9.93, 8.676, 23.474], [5.829, 3.686, 20.081], [1.876, 1.597, 23.136], [3.057, 1.556, 21.473], [4.552, 1.144, 14.368], [4.925, 5.584, 20.636], [7.736, 7.953, 18.959], [4.105, 3.374, 21.625], [8.662, 1.413, 21.625], [0.345, 10.368, 19.566], [3.133, 8.05, 19.705], [6.786, 4.748, 22.37], [5.892, 0.032, 20.662], [0.568, 5.101, 17.465], [9.742, 7.026, 21.588], [7.188, 7.739, 23.401], [5.913, 6.612, 22.449], [4.545, 1.364, 19.606], [9.856, 10.167, 21.334], [1.481, 3.548, 21.336], [1.957, 8.644, 23.289], [7.578, 4.702, 19.924], [3.819, 6.592, 16.978], [0.602, 6.919, 23.049], [1.699, 6.808, 21.351], [1.847, 1.579, 19.512], [4.249, 6.561, 18.963], [5.086, 1.765, 16.713], [1.868, 5.023, 23.359], [3.473, 1.475, 17.859], [2.819, 10.246, 17.219], [0.875, 0.499, 15.114], [8.729, 4.47, 18.302], [8.372, 2.627, 16.085], [8.696, 5.236, 21.59], [9.971, 8.506, 19.511], [6.407, 3.319, 16.408], [3.243, 0.325, 13.112], [0.686, 6.825, 19.139], [2.999, 5.169, 21.65], [0.488, 3.381, 23.03], [4.907, 4.431, 18.248], [8.358, 8.535, 21.996], [9.872, 1.416, 23.317], [3.594, 4.706, 16.499], [10.153, 5.08, 19.846], [6.55, 2.041, 14.632], [7.355, 10.329, 21.993], [1.142, 3.603, 19.135], [9.892, 5.206, 23.37], [1.203, 7.84, 17.557], [5.372, 8.384, 21.212], [7.489, 7.108, 20.818], [9.974, 2.971, 18.28], [3.918, 6.759, 22.711], [4.284, 0.016, 21.897], [7.058, 3.031, 18.311], [5.975, 7.388, 18.336], [8.568, 6.723, 15.979], [6.783, 1.978, 20.876], [2.569, 3.272, 17.668], [0.664, 10.266, 22.923], [2.099, 5.144, 15.238], [9.129, 6.546, 12.08], [3.495, 8.886, 13.367], [3.238, 7.725, 11.463], [1.262, 2.331, 13.258], [5.445, 3.951, 10.748], [6.491, 8.855, 13.496], [10.086, 10.217, 17.435], [8.283, 1.243, 18.009], [2.72, 2.313, 11.711], [5.376, 8.145, 16.256], [0.437, 6.997, 13.344], [0.681, 0.113, 12.711], [5.094, 9.739, 14.714], [9.059, 1.502, 13.573], [6.221, 5.68, 13.482]]}, "run_times": ["melt and quench of 2 cells with the learned potential PET-MAD, 64 runs (160 atoms): 1,933 to 5,438 s each on 4 vCPUs (AMD EPYC, Intel Xeon).", "r²SCAN relaxation, 127 runs (160 atoms): 93 to 488 s each on 16 vCPUs (AMD EPYC, Intel Xeon).", "HSE06 single point, 4 runs (160 atoms): 426 to 916 s each on 16 vCPUs (AMD EPYC, Intel Xeon)."]}